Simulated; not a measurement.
{"formula": "KLuW2O8", "space_group": "C2/c", "property": "the optical frequencies, with the atoms that move in each", "method": {"name": "lattice dynamics at Γ, starting from the crystal as relaxed in HSEsol", "program": "our DFT code", "run_in": "HSEsol", "as_run": ["Our DFT code calculated the vibrations at Γ by perturbation theory in HSEsol, for the relaxed crystal. The force constants come from a coarser k-mesh than usual, and are corrected by the change that r²SCAN shows between the two."], "in_general": "The harmonic frequencies at the zone centre of the primitive cell are calculated in the ground state's own method and magnetic order, for a metal or an insulator. They leave out the longitudinal shift, anharmonicity and the rest of the zone, so they can't show that a crystal is stable. Against 15 or more crystals' measurements, r²SCAN's and HSE06's highest frequency was typically 2 or 3% off, more if soft. Our DFT code gives the force constants, or VASP the forces on displaced atoms, from which our own scripts take them. The scripts impose the crystal's symmetry and the acoustic sum rule, and find the modes."}, "notes": ["Our DFT code calculated the vibrations at Γ by perturbation theory in HSEsol, for the relaxed crystal. The force constants come from a coarser k-mesh than usual, and are corrected by the change that r²SCAN shows between the two."], "values": {"lowest_optical_vibration_at_Γ_in_cm⁻¹": 63, "highest_vibration_at_Γ_without_the_longitudinal_shift_in_cm⁻¹": 976}, "structure": {"cell": {"a": 10.556, "b": 10.212, "c": 7.398, "beta": 130.85}, "sites": [["K", "4e", 0, 0.2035, 0.25], ["Lu", "4e", 0, 0.7728, 0.25], ["W", "8f", 0.1979, 0.5002, 0.2341], ["O", "8f", 0.0212, 0.3906, 0.9675], ["O", "8f", 0.1268, 0.086, 0.6884], ["O", "8f", 0.1918, 0.4263, 0.4464], ["O", "8f", 0.2196, 0.1572, 0.1214]], "relaxed_in": "HSEsol", "starting_structure": "a measured one from the Crystallography Open Database"}, "notes_on_the_results": {"notes": ["Optical vibrations at Γ in cm⁻¹, each with the element that has the largest share of its kinetic energy: 63 (57% Lu), 88 (81% W), 98 (46% Lu), 103 (46% W), 105 (36% K), 109 (44% Lu), 114 (76% K), 114 (42% W), 114 (51% Lu), 120 (55% W), 127 (77% K), 132 (44% K), 138 (59% K), 148 (68% W), 151 (65% K), 156 (37% K), 166 (85% O), 172 (77% O), 176 (70% W), 182 (86% O), 192 (45% W), 205 (52% W), 210 (94% O), 223 (47% W), 227 (55% O), 239 (91% O), 240 (89% O), 267 (86% O), 268 (56% O), 290 (80% O), 290 (91% O), 296 (99% O), 300 (96% O), 310 (96% O), 313 (99% O), 323 (91% O), 336 (95% O), 346 (93% O), 352 (93% O), 355 (87% O), 374 (87% O), 385 (93% O), 391 (93% O), 404 (94% O), 414 (87% O), 427 (96% O), 445 (96% O), 448 (98% O), 450 (99% O), 466 (99% O), 479 (87% O), 543 (100% O), 545 (100% O), 616 (91% O), 632 (91% O), 688 (98% O), 694 (97% O), 731 (96% O), 753 (95% O), 779 (93% O), 791 (93% O), 798 (91% O), 799 (92% O), 829 (91% O), 860 (93% O), 914 (99% O), 946 (97% O), 961 (98% O), 976 (97% O). In a polar crystal these are the transverse frequencies.", "Each element's frequency in cm⁻¹, if one of its atoms moved in every primitive cell, all in step, with the other atoms held, as a root mean square over sites and directions: K 131, Lu 142, W 276 and O 536. The root mean square of all the frequencies at Γ, with the three acoustic ones as zero, is 455 cm⁻¹."]}, "run_times": {"this_calculation": ["Our DFT code, HSEsol DFPT Γ-point phonons with their ground state (24 atoms, 16 k-points): 37 min on 16 vCPUs (AMD EPYC).", "Our DFT code, r²SCAN DFPT Γ-point phonons with their ground state, 2 runs (24 atoms): 44 s (3×3×3 k-mesh) and 68 s (16 k-points) on 16 vCPUs (Intel Xeon).", "Together these used 10 vCPU-hours."]}}